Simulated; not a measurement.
{"formula": "SrCa5Ga6", "space_group": "Cmmm", "property": "electric field gradients and quadrupole couplings", "method": {"name": "r²SCAN", "program": "dft", "known_error": "In our tests on 74 crystals, 83 quadrupole couplings of various elements lay typically 10% from the measured ones, and within 25% four times in five, though small ones can be far off."}, "caution": "Some of these results are doubtful; see the notes after them.", "structure": {"cell": {"a": 5.241, "b": 15.748, "c": 7.296}, "sites": [["Sr", "2a", 0, 0, 0], ["Ca", "2d", 0, 0, 0.5], ["Ca", "4i", 0, 0.3323, 0], ["Ca", "4j", 0, 0.3351, 0.5], ["Ga", "4l", 0, 0.5, 0.2696], ["Ga", "8n", 0, 0.1704, 0.2646]], "relaxed_in": "r²SCAN", "starting_structure": "a calculated one from the Alexandria database"}, "values": {"sites": null}, "ground_state": {"method": "r²SCAN", "program": "dft", "energy_above_hull_meV_per_atom": 72, "magnetic_order": "none"}, "notes_on_the_results": {"notes": ["The gradients are for atoms at rest. Vzz is the tensor's principal value of largest size, in 10²¹ V/m², and η its asymmetry. C_Q is the size of eQVzz/h, for ⁶⁹Ga, which has spin 3/2 and Q = +171 mb (Stone, IAEA, INDC(NDS)-0833, 2021). A site's number counts its element's sites in the structure's order. None is given as a value, since a gradient at Ga didn't settle.", "The gradient at Ga1 didn't settle, since its Vzz of about +0.10 changes by 0.13 on a coarser mesh of k-points.", "The gradient at Ga2 didn't settle, since its Vzz of about −0.24 changes by 0.14 on a coarser mesh of k-points.", "Vzz at other sites: Sr −0.90, Ca1 +0.92 (with η = 0.97, so of unsure sign), Ca2 −0.53, Ca3 +0.60.", "At another element's site that isn't called unsure, a coarser mesh of k-points may change the gradient by up to a quarter, or by 0.04 × 10²¹ V/m² where it is small."]}, "run_times": {"this_property": ["r²SCAN single point with electric field gradients, 2 runs (12 atoms): 11 s (320 k-points) and 14 s (576 k-points) on 16 vCPUs (AMD EPYC)."]}}